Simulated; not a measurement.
{"formula": "Na2CaZrSi2O7F2", "space_group": "P2_1/c", "property": "point defect", "of": {"defect": "interstitial H"}, "method": {"name": "DD-RSH-CAM supercell at one k-point, with the atoms held where r²SCAN left them after a search in PBEsol, and corrected for its size", "program": "VASP 6.6.1, with our DFT code for the band gap and the permittivities, and pydefect 0.10.1 for the correction", "known_error": "Hydrogen's levels were 0.13 eV from measured ones on average in eight semiconductors, though in wide gaps it came out deep where a shallow state is also seen."}, "notes": ["Charges from +1 to −1 were calculated, in a supercell of 120 atoms whose images lie 12.4 Å apart. There, at one mean-value k-point, away from Γ, VASP relaxed 13 defect structures with PBEsol, and then, with r²SCAN, the best at each charge that the defect held. A relaxation stops, often at its first step in the second functional, once it is predicted to gain under 4 meV more in the first or 8 meV in the second, and that gain is counted. One that runs out of steps may have up to 50 meV left. The size correction (after Kumagai and Oba) uses a static permittivity of 7.4 to 13.1 by axis.", "VASP then ran DD-RSH-CAM on three of the defect's structures and on the perfect cell, with the atoms held. Those are the states that were stable in r²SCAN or might become so, and the hybrid hasn't tested any other charge. The valence-band top is the perfect cell's highest level, moved by r²SCAN's step from its k-point to the true top, and the gap of 9.5 eV is DD-RSH-CAM's by our DFT code. DD-RSH-CAM's share of exact exchange falls from 100% at short range to 37% at long range, which is the inverse of the crystal's electronic permittivity, and is half way between at 0.4 Å. Where a band edge is made of d levels whose shell isn't full, DD-RSH-CAM's gap can be far too wide: by 1 to 3 eV in the monoxides from MnO to NiO (Liu et al., 2020, J. Phys.: Condens. Matter 32, 015502). In our tests it is 0.7 eV too wide in TiO₂, whose shell is empty, and in LiCoO₂, whose cobalt has no moment, it is 6.5 eV where HSE06 gives 4.2.", "Only its likeliest places were calculated, so a lower one may have been missed. Only the nearest neighbours are listed, so longer bonds may be left out.", "The remaining notes are on the crystal's structure and ground state.", "The gap in r²SCAN is typically 20 to 30% too narrow, by our tests."], "values": {"host_band_gap_eV": 9.47, "stable_charges": [1, -1], "transition_levels": [{"charges": "+1/-1", "above_valence_band_eV": 6.48, "below_conduction_band_eV": 3.0}]}, "structure": {"cell": {"a": 7.276, "b": 10.495, "c": 10.018, "beta": 89.93}, "sites": [["Na", "4e", 0.1139, 0.0743, 0.1182], ["Na", "4e", 0.3721, 0.5648, 0.3781], ["Ca", "4e", 0.1278, 0.7017, 0.1076], ["Zr", "4e", 0.3735, 0.197, 0.3892], ["Si", "4e", 0.097, 0.1193, 0.6697], ["Si", "4e", 0.3457, 0.6203, 0.8345], ["O", "4e", 0.1253, 0.6507, 0.8382], ["O", "4e", 0.1343, 0.5194, 0.226], ["O", "4e", 0.1625, 0.143, 0.5156], ["O", "4e", 0.1666, 0.2363, 0.7648], ["O", "4e", 0.381, 0.0245, 0.2861], ["O", "4e", 0.4126, 0.6464, 0.9859], ["O", "4e", 0.4221, 0.7285, 0.7333], ["F", "4e", 0.1331, 0.611, 0.5168], ["F", "4e", 0.3742, 0.1267, 0.9879]], "relaxed_in": "r²SCAN", "starting_structure": "a measured one from the Crystallography Open Database"}, "ground_state": {"method": "r²SCAN", "program": "our DFT code", "energy_above_hull_meV_per_atom": 0, "magnetic_order": "none"}, "notes_on_the_results": {"notes": ["As the Fermi level rises through the gap, the defect's charge goes from +1 to −1. (+1/−1) lies 6.48 eV above the valence-band top and 3.00 eV below the conduction-band bottom. It takes more than one electron at once (negative U), and there the charge 0 lies 1.41 eV higher.", "Counting from the valence-band top, the study from r²SCAN's energies, in HSE06's gap of 6.7 eV, has (+1/−1) at 4.51 eV. That puts (+1/−1) 2.22 eV below HSE06's conduction-band bottom.", "At a charge of +1, it has 1 O at 1.00 Å. At a charge of −1, it has 1 Si at 1.57 Å."]}, "run_times": {"this_property": ["Our DFT code, r²SCAN DFPT permittivity and Born charges with their ground state (60 atoms, 16 k-points, further k-points of its own for the field's response): 95 s on 16 vCPUs (Intel Xeon).", "Our DFT code, RPA@r²SCAN dielectric matrix at one q-point with its ground state (60 atoms, 2 k-points, 3,192 empty bands, 100 eV screening cutoff): 17 min on 16 vCPUs (Intel Xeon).", "Our DFT code, DD-RSH-CAM single point (60 atoms, 12 k-points): 4.0 min on 32 vCPUs (Intel Xeon).", "Our DFT code, DD-RSH-CAM's screened stand-in single point with band energies (60 atoms, 12 k-points, bands at 3 k-points): 7.0 min on 32 vCPUs (Intel Xeon).", "Our DFT code, r²SCAN single point (60 atoms, 16 k-points): 8 s on 16 vCPUs (AMD EPYC).", "Our DFT code, HSE06 single point with band energies (60 atoms, 12 k-points, bands at 3 k-points): 5.2 min on 32 vCPUs (Intel Xeon).", "Our DFT code, r²SCAN single point with band energies (60 atoms, 36 k-points, bands at 4 k-points): 39 s on 16 vCPUs (Intel Xeon).", "Our DFT code, r²SCAN DFPT Γ-point phonons, permittivity and Born charges with their ground state (60 atoms, 16 k-points, further k-points of its own for the field's response): 7.2 min on 16 vCPUs (Intel Xeon).", "pydefect, finite-size charge corrections, 15 runs: 2 to 3 s each on 4 vCPUs, summing to 33 s.", "Its runs, timed or not, include those on the perfect crystal, and the semilocal search for the defect's structures."]}}